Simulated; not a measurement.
{"formula": "Sr3LaMn2W2O12", "space_group": "P1", "property": "barrier to an ion's migration", "of": {"ion": "Sr", "charge": 2, "mechanism": "vacancy", "path": "the easiest that leads in all three directions"}, "method": {"name": "r²SCAN+U (U = 1.7 eV on Mn and 3 eV on W) in a supercell, on paths from nudged elastic bands in the learned potential PET-OMat", "program": "The DFT code, with UPET 0.3.1 and ASE 3.30 for the paths", "known_error": ""}, "notes": ["The barrier is the least energy, above the lowest form of one isolated vacancy, at which the hops that were found join into one network in three directions. The energy to make the vacancy, its binding to other defects, and zero-point motion are left out.", "The supercell has 80 atoms and repeats every 11.3 Å, with the crystal's lattice held. The vacancy is made by removing Sr²⁺, against a uniform background charge, so no polaron goes with it.", "The potential's own figures and the size corrections come from structures that the learned potential PET-OMat relaxed and DFT didn't. The potential was trained on PBE, and has no notion of charge.", "Each energy has its own size correction, for the strain between the defect and its periodic copies, which the potential finds in a cell of 320 atoms. By a sum over point charges, the charge's interaction with its copies makes the barrier too high by about 0.8 eV divided by the static permittivity, which wasn't calculated.", "The limiting hop is that of DFT's path, and needn't be the one that sets the potential's own barrier.", "An element's sites are numbered in the order in which the structure lists them.", "The search follows a limited number of forms and hops, and can miss a lower path.", "Fixed settings of the search for hops, unless a run says otherwise: BFGS relaxes the defect's forms to 0.015 eV/Å or for 150 steps, whichever comes first. Each hop is first relaxed halfway along, in up to 5 of the roomiest ways past the atoms in between. Only hops that may bear on a barrier, and a few more, get a band, by one of those ways. Another way gets one only if its middle lies below that band's top, so a lower way can be missed. A band starts with 5 to 9 images between its ends, and has springs of 1 eV/Å² and the improved tangent. FIRE moves it to 0.3 eV/Å or for 25 steps, and then, with its top image climbing and looser limits for the others, to 0.04 eV/Å or for 80 steps. A band that passes a resting place is split there. A top image that hasn't settled is then moved on its own, by BFGS. A hop is given up if its ends relax to other places, if over 0.12 eV/Å is left on its top image, or if an atom jumps over 2.2 Å between images. In a larger cell BFGS relaxes each form and saddle to 0.01 eV/Å or for 110 steps, with a saddle kept from moving along its unstable mode, or along its band if none is found. It counts as lost there if its fastest atom's distance to one of its 4 nearest neighbours changes by over 0.3 Å. Any band still running 120 minutes into the search is stopped, and so is any relaxation at 180 minutes.", "Fixed settings of the denser bands in PET-OMat: up to 12 hops that still have no saddle, and may decide the easiest path or the barrier that was asked for, get such bands from two starts, and keep the lower. Those have 7 to 35 images between their ends, whatever number the run has set, and springs of 5 eV/Å². FIRE moves them whole for up to 250 steps, and only then do their top images climb, by BFGS. They are given up 220 minutes into the search, and in this potential the search's other two limits on time are 180 minutes longer than usual.", "Fixed settings of DFT's correction of a hop: it takes up to 10 quasi-Newton steps, which start from the potential's force constants and move no atom over 0.2 Å. They end once the next is predicted to change the energy by under 0.02 eV, or 0.06 after the last that is allowed, and that change is added. A saddle whose first forces reach 0.15 eV/Å (rms) is also tested by a step off it, if any step is left.", "The values leave out spin–orbit coupling.", "The remaining notes are on the crystal's structure and ground state.", "The gap in r²SCAN+U may be too narrow, but a U on Mo or W can also open a gap in a crystal that is really a metal.", "The magnetic orders were compared without spin–orbit coupling, which is strong on W, and can change which is lowest.", "r²SCAN+U can choose the wrong magnetic order, or give one to a crystal that really has none."], "caution": "Some of these results are doubtful; see the notes after them.", "values": {"barrier_in_all_three_directions_eV": 2.91, "hops_calculated_in_DFT": [{"between": "Sr2 and Sr3", "length_Å": 4.08, "direction": "along [110]", "saddle_above_the_lowest_form_eV": 2.53}, {"between": "Sr2 and Sr3", "length_Å": 3.92, "direction": "along [110]", "saddle_above_the_lowest_form_eV": 2.55}, {"between": "Sr2 and Sr1", "length_Å": 4.03, "saddle_above_the_lowest_form_eV": 2.67}, {"between": "Sr2 and Sr1", "length_Å": 4.08, "saddle_above_the_lowest_form_eV": 2.71}, {"between": "Sr2 and Sr3", "length_Å": 4.05, "direction": "along [1 −1 0]", "saddle_above_the_lowest_form_eV": 2.91}, {"between": "Sr2 and Sr3", "length_Å": 4.04, "direction": "along [1 −1 0]", "saddle_above_the_lowest_form_eV": 3.11}], "energy_above_the_lowest_form_eV": {"Sr2": 0.0, "Sr3": 0.17}, "neighbours_of_the_moving_ion": {"at_the_limiting_saddle": "4 O at 2.29 to 2.42 Å and 2 Mn at 2.96 to 3.01 Å", "nearest_other_atom_there": "W at 2.97 Å", "nearest_O_there_had_they_not_moved": "1.71 to 2.45 Å", "nearest_O_when_it_is_on_its_lattice_site": "8 at 2.48 to 2.85 Å"}, "size_correction_in_the_barrier_eV": -0.04, "by_the_learned_potential_alone": {"barrier_in_all_three_directions_eV": 3.03, "energies_along_the_limiting_hop_without_size_correction_eV": [0.01, 0.27, 0.8, 1.63, 2.56, 3.08, 1.94, 0.37, 0.0], "limiting_hop_bows_by_Å": 0.2}}, "structure": {"cell": {"a": 5.673, "b": 5.705, "c": 8.063, "alpha": 90.16, "beta": 89.86, "gamma": 90.68}, "sites": [["Sr", "1a", 0, 0, 0], ["Sr", "1a", 0.0194, 0.0764, 0.4974], ["Sr", "1a", 0.5084, 0.5668, 0.4946], ["La", "1a", 0.5083, 0.5009, 0.006], ["Mn", "1a", 0.0082, 0.5382, 0.7461], ["Mn", "1a", 0.5085, 0.0341, 0.2504], ["W", "1a", 0.0109, 0.5376, 0.2497], ["W", "1a", 0.5071, 0.0374, 0.7474], ["O", "1a", 0.0924, 0.5533, 0.0033], ["O", "1a", 0.2006, 0.8121, 0.2829], ["O", "1a", 0.2348, 0.8446, 0.7152], ["O", "1a", 0.2915, 0.3341, 0.2784], ["O", "1a", 0.3196, 0.3123, 0.7162], ["O", "1a", 0.4392, 0.0584, 0.9839], ["O", "1a", 0.5809, 0.0219, 0.5167], ["O", "1a", 0.6951, 0.7625, 0.7918], ["O", "1a", 0.7208, 0.7372, 0.2055], ["O", "1a", 0.7765, 0.2385, 0.7888], ["O", "1a", 0.8055, 0.2738, 0.204], ["O", "1a", 0.9426, 0.5202, 0.4909]], "relaxed_in": "r²SCAN+U (U = 1.7 eV on Mn and 3 eV on W)", "starting_structure": "a calculated one from the Materials Project"}, "ground_state": {"method": "r²SCAN+U", "program": "dft", "energy_above_hull_meV_per_atom": 12, "magnetic_order": "antiferromagnetic"}, "notes_on_the_results": {"notes": ["Those differ slightly, which adds to the error of any difference between the runs, and can by itself fail a check.", "As the potential relaxes it, without DFT, the vacancy is lowest at Sr2. It is as low at Sr3 and 0.23 eV higher at Sr1.", "The supercell's net moment is 0.0 μB with the vacancy at rest, and 0.0 at the saddle. Each was started from one pattern of spins, and other states of the spins or orbitals, which weren't searched, could shift the barrier.", "On the potential's vacancy and saddle, r²SCAN+U found forces of 0.80 eV/Å (rms). Relaxing them in r²SCAN+U moved atoms by up to 0.16 Å. That took 3 steps for the vacancy and 3 steps for the saddle.", "The easiest path, which crosses the crystal along [110], takes 2.55 eV, by a calculation that rests partly on structures which only the potential relaxed.", "The potential's own barrier is rough, as any over 3 eV is, since a potential learns few cells that are so squeezed. To the potential this lattice is squeezed, with a mean pressure of 5.7 GPa, which can shift its own values. PET-OMat learned the oxides and fluorides of Mn and W with a Hubbard U. PET-OMat takes no spins as input, and learned mostly from parallel ones.", "In the supercell the potential has 2.83 eV for the saddle that limits its own easiest path, and on the same structures, with no atom moved, a second potential, MACE-MPA-0, has 2.91 eV.", "The remaining notes are on the crystal's structure and ground state.", "The lowest calculated mixture of competing phases rests on the fitted energy of W, with which that metal's compounds are usually off by 0.1 eV for each of its atoms, and seldom by over 0.3. Alloys and other metal-rich compounds of W are left out in r²SCAN+U, and one of them might lower the mixture."]}, "run_times": {"this_property": ["The learned potential PET-OMat, relaxations and nudged elastic bands for a vacancy's hops, then single points of the smaller cell in MACE-MPA-0 (79 atoms, at least 6 paths, minima and saddles relaxed again with 319 atoms): 4.0 min on 16 vCPUs (AMD EPYC).", "The learned potential PET-OMat, finite-difference Hessian to precondition DFT's steps, 8 runs (79 atoms): 40 to 70 s each on 4 vCPUs, summing to 6.0 min.", "r²SCAN+U single point, 26 runs (79 atoms, 1 k-point, spin-polarised, charged cell): 96 s to 8.2 min each on 4 vCPUs (Intel Xeon), summing to 74 min.", "r²SCAN+U single point, 8 runs (79 atoms, 1 k-point, spin-polarised, charged cell): 7.9 to 18 min each on 4 vCPUs (Intel Xeon), summing to 87 min.", "r²SCAN+U single point (79 atoms, 1 k-point, spin-polarised, charged cell): 8.3 min on 16 vCPUs (AMD EPYC).", "r²SCAN+U single point, with its SCF unconverged (79 atoms, 1 k-point, spin-polarised, charged cell): 31 min on 4 vCPUs (Intel Xeon).", "Together these used 16 vCPU-hours."]}}